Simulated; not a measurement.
{"formula": "Sr4IrAu", "space_group": "P4/mmm", "property": "Mössbauer parameters", "of": {"nucleus": "193Ir"}, "method": {"name": "r²SCAN", "program": "dft", "known_error": "These runs use's own PAW data, which differ from the ground state's."}, "notes": ["Spin–orbit coupling is left out, which can move the gradients at and beside Ir and Au. In our tests it moved some heavy elements' by next to nothing, and Bi's in Bi₂Se₃ by over half."], "values": {"sites": {"Ir": {"isomer_shift_mm_per_s": 2.23, "quadrupole_splitting_mm_per_s": -0.15, "Vzz_1e21_V_per_m2": -0.98, "asymmetry": 0, "Vzz_axis": "along c"}}}, "structure": {"cell": {"a": 5.219, "c": 7.455}, "sites": [["Sr", "4i", 0, 0.5, 0.2359], ["Ir", "1a", 0, 0, 0], ["Au", "1d", 0.5, 0.5, 0.5]], "relaxed_in": "r²SCAN", "starting_structure": "a calculated one from the Alexandria database"}, "ground_state": {"method": "r²SCAN", "program": "dft", "energy_above_hull_meV_per_atom": 40, "magnetic_order": "none"}, "notes_on_the_results": {"notes": ["The parameters are for atoms at rest. Velocities are for the γ ray of 73 keV. The splitting has the sign of eQVzz, for the ground level's tabulated quadrupole moment Q of +751 mb (Stone, IAEA, INDC(NDS)-0833, 2021).", "By Löwdin's projections in the DFT code, Ir's d orbitals hold 8.42 electrons, and dxy + dx²−y² − (dxz + dyz)/2 − dz² is −0.02, with z along the axis of Vzz. These counts move charge from anions to cations, so they compare only between sites with like neighbours, and to about 0.03 electron. A positive imbalance makes Vzz more positive, but uneven p orbitals, which aren't counted, often outweigh it.", "The isomer shift is against Ir metal, from the density at the nucleus by a straight line that is fitted to the measured shifts of 7 sites. So few sites make the known error itself unsure, and five of them are complex ions, which we calculated in salts of our own choice.", "The remaining notes are on the crystal's structure and ground state.", "Spin–orbit coupling takes the ground state's density of states at the Fermi level from 0.14 to 0.04 per eV per atom."]}, "run_times": {"this_property": ["r²SCAN single point with electric field gradients (6 atoms, 1,936 k-points): 92 s on 4 vCPUs (Intel Xeon).", "r²SCAN single point with electric field gradients on a coarser k-mesh as a check (6 atoms, 864 k-points): 42 s on 4 vCPUs (Intel Xeon).", "r²SCAN single point (6 atoms, 490 k-points): 17 s on 4 vCPUs (AMD EPYC).", "Together these used 10 vCPU-minutes."]}}